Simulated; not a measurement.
{"material": "amorphous SiO₂/largely crystalline HfO₂ with an oxide layer of 75% U and 25% B", "family": "dipole layers between amorphous silica and largely crystalline hafnia", "design": {"dopant": "U", "codopant": "B", "share": 25}, "added_cations_1e14_per_cm2": {"B": 1.81, "U": 5.44}, "method": "Learned potentials made this structure. NEP89 quenched the two films, and PET-MAD relaxed them, and then, with every mass set to 25 u, melted the middle of the stack at 5000 K, held it at 3200 K for 4.5 ps, cooled it to 1400 K in 9 ps and then to 100 K, and relaxed it. r²SCAN at 500 eV (PAW, Γ point, dipole correction) then relaxed it for up to 12 steps, towards 0.12 eV/Å. Atoms tagged 0 stayed where the potentials put them, and those tagged 2 moved as one body. The undoped stacks' and crystalline oxides' values were calculated beforehand in the DFT code, with the same PAW files. A threshold shift is the vacuum step of a blank, which is the same stack with a layer of HfO₂, less this stack's.", "check_against_measurements": "This method missed its check: for six elements, differences between mean shifts were 0.32 V off, where 0.25 was allowed and predicting no change gives 0.44. That supports a large change's direction, and not its size. The other quantities are unchecked. No measured shift was compared for B. No measured shift was compared for U.", "limits": "There is no silicon channel, gate metal or fixed charge, and the layer was put at the interface by hand. The potentials have no explicit long-range electrostatics. PET-MAD's energies favour large dipoles more than r²SCAN's do, so it probably exaggerates differences between layers. The slab's free faces can set its gap. The melt's height is fixed by an assumed volume for each oxide, which the added thickness mostly repeats.", "note": "This is one small glass. Its step scatters from glass to glass by 0.6 to 1.2 V, depending on the layer, so only the mean of many is a prediction. A state's shares are as the DFT code divides it among the atoms, and another division would give other shares.", "zero_of_the_shifts": "The blank only adds HfO₂ to HfO₂, which should shift nothing, yet its vacuum step lies 0.26 ± 0.05 V from that of the stack with no layer, for an unknown cause. So the zero of these shifts is unsure by about that much, and those from the blank were mostly more negative than the measured ones.", "threshold_shift_of_all_cells_V": {"mean": -0.336, "standard_error": 0.064, "cells": 117, "mean_from_the_stack_with_no_layer": -0.076}, "r2SCAN": {"vacuum_step_hafnia_less_silica_eV": -1.666, "slab_gap_eV": 1.424, "highest_filled_state_shares": {"O": 0.81, "Si": 0.01, "Hf": 0.01, "B": 0.01, "U": 0.16}, "lowest_empty_state_shares": {"O": 0.11, "Si": 0.0, "Hf": 0.01, "B": 0.0, "U": 0.88}, "threshold_shift_V": -0.72, "largest_force_left_eV_per_angstrom": 0.08, "dopants": {"B": {"effective_coordination_number": 2.99, "oxygen_bond_angstrom": 1.369, "share_of_its_oxygens_on_Si": 0.5, "share_of_its_oxygens_on_Hf": 0.33}, "U": {"effective_coordination_number": 4.27, "oxygen_bond_angstrom": 2.005, "share_of_its_oxygens_on_Si": 0.33, "share_of_its_oxygens_on_Hf": 0.41}}, "Si_O_Si_bridges": 39, "oxygens_on_one_Si": 18, "O_O_bonds": 0}, "structure_from_the_learned_potentials": {"cell_angstrom": [10.5, 10.5, 30.0], "elements": "O Si Si Si O O O Si O O O Si Si O Si O Si Si Si O Si O O Si O O O Si Si O O O O O Si O O Si O O Si O O O O Si O O Si O O O O Si O Si O O O Si Si O O Si O O O O O O O O Hf O O Hf O O O O Hf O O Hf Hf O Hf O O O Hf O Hf O O O O O Hf O Hf O O O Hf O O Hf O O Hf Hf O O Hf O O O O Hf Hf O O O O Hf O Hf O O Hf O O O Hf O O O Hf O Hf O O Hf O O B U O O O O O O O O U O O O O O O O B O U U O O O U U", "tags": "11100011111001000110111001011001110001011000001100101011000001110010000121212211121221122211111221212111221211112122221122111122221211222222112111111111111111111111111111111", "positions_angstrom": [[3.512, 4.011, 12.918], [3.387, 4.663, 11.373], [6.601, 7.125, 9.24], [1.159, 3.825, 6.056], [6.919, 7.622, 6.072], [6.469, 1.469, 6.293], [10.412, 3.983, 9.906], [0.933, 3.569, 11.138], [5.155, 2.426, 11.682], [8.119, 2.406, 10.589], [5.094, 6.35, 14.553], [8.874, 3.632, 6.381], [10.361, 4.846, 8.556], [0.022, 10.413, 14.856], [3.841, 4.795, 5.86], [1.033, 4.197, 7.642], [7.846, 0.888, 6.97], [8.226, 0.862, 10.099], [3.257, 9.72, 10.255], [4.77, 3.497, 5.46], [7.899, 5.839, 11.546], [9.838, 0.663, 10.222], [6.359, 8.341, 14.707], [8.081, 8.376, 6.955], [1.217, 0.791, 8.292], [8.24, 1.808, 13.162], [1.856, 8.238, 7.473], [9.5, 7.382, 13.321], [0.545, 10.439, 9.48], [8.982, 2.022, 6.675], [10.392, 9.069, 8.925], [0.536, 7.456, 13.706], [7.468, 5.936, 9.991], [2.11, 2.461, 11.17], [2.26, 1.358, 7.19], [3.602, 4.779, 7.459], [3.718, 9.927, 8.683], [2.935, 2.156, 17.053], [2.317, 4.683, 5.267], [4.384, 5.164, 17.006], [8.73, 2.832, 12.031], [7.567, 8.204, 8.515], [1.594, 2.268, 6.041], [10.159, 4.002, 5.43], [4.715, 6.122, 5.538], [6.066, 3.047, 6.344], [1.79, 4.969, 11.28], [7.47, 10.436, 11.204], [0.318, 7.854, 7.949], [0.245, 6.421, 8.722], [1.713, 10.114, 10.519], [8.157, 9.908, 6.414], [9.258, 6.673, 11.855], [4.162, 3.597, 8.401], [1.32, 1.858, 17.291], [7.122, 8.895, 16.113], [7.372, 3.883, 5.819], [3.384, 2.216, 8.002], [7.768, 0.681, 8.556], [3.17, 9.232, 7.307], [5.41, 7.195, 6.548], [3.966, 4.06, 9.94], [10.314, 3.11, 12.229], [4.594, 7.527, 11.444], [5.585, 6.609, 8.063], [2.811, 0.039, 6.413], [9.593, 7.194, 18.962], [9.612, 7.793, 6.828], [8.996, 4.578, 7.704], [4.389, 8.449, 6.616], [5.712, 3.369, 7.916], [4.293, 5.973, 11.56], [4.126, 0.149, 24.304], [1.326, 3.69, 19.246], [5.598, 0.15, 22.919], [3.167, 0.048, 20.663], [2.833, 8.907, 24.676], [8.118, 7.149, 22.725], [6.984, 0.272, 19.164], [6.956, 5.429, 21.097], [0.582, 1.688, 19.219], [8.121, 3.65, 22.726], [0.268, 5.781, 17.146], [4.126, 3.65, 24.307], [6.71, 5.403, 23.211], [5.844, 7.852, 10.46], [0.386, 5.482, 19.456], [5.593, 7.151, 22.917], [0.027, 1.9, 24.727], [0.026, 8.901, 24.73], [3.686, 4.798, 14.871], [6.914, 7.05, 19.125], [8.11, 3.828, 20.497], [6.95, 1.993, 21.055], [4.226, 1.974, 20.892], [2.872, 0.151, 22.718], [5.274, 8.899, 24.732], [1.738, 8.846, 21.062], [9.378, 3.65, 24.307], [4.387, 7.341, 18.859], [1.459, 5.404, 23.205], [4.133, 5.175, 20.174], [6.084, 8.929, 17.302], [4.88, 8.159, 12.924], [1.463, 1.902, 23.204], [0.342, 7.153, 22.914], [9.522, 5.427, 20.937], [6.713, 1.9, 23.212], [4.269, 8.806, 20.865], [9.779, 0.126, 18.984], [5.747, 8.97, 19.298], [8.301, 7.173, 20.642], [5.598, 3.651, 22.92], [9.408, 2.175, 20.369], [1.462, 8.902, 23.203], [0.347, 0.152, 22.913], [0.024, 5.402, 24.73], [5.271, 5.401, 24.733], [9.013, 4.57, 18.644], [2.892, 3.565, 20.572], [9.376, 7.151, 24.307], [8.124, 0.144, 22.726], [5.669, 0.632, 13.623], [9.48, 8.922, 20.788], [4.518, 0.092, 19.132], [8.418, 0.246, 20.537], [2.87, 3.652, 22.723], [9.38, 0.148, 24.306], [8.084, 5.403, 24.68], [8.087, 1.902, 24.682], [5.597, 1.805, 19.44], [2.83, 5.406, 24.676], [1.794, 0.051, 19.239], [6.972, 5.846, 16.795], [6.711, 8.901, 23.21], [2.866, 7.16, 22.721], [0.345, 3.653, 22.914], [2.834, 1.903, 24.675], [4.123, 7.152, 24.305], [5.274, 1.9, 24.733], [3.099, 7.13, 20.571], [1.676, 1.848, 21.035], [8.084, 8.9, 24.683], [0.467, 8.9, 19.298], [8.783, 8.86, 13.239], [3.316, 0.598, 16.518], [5.391, 7.588, 14.068], [7.347, 10.337, 13.354], [6.973, 8.893, 21.012], [2.317, 8.454, 14.887], [1.783, 5.382, 21.109], [3.792, 2.616, 18.382], [6.781, 6.273, 12.635], [1.637, 7.105, 19.21], [5.65, 3.813, 14.565], [2.578, 0.881, 13.702], [1.575, 10.292, 15.763], [8.049, 4.323, 12.202], [6.47, 3.664, 19.02], [3.08, 3.153, 15.794], [2.24, 6.088, 14.656], [7.602, 10.302, 15.44], [8.446, 8.008, 16.476], [8.738, 6.4, 14.415], [1.712, 7.328, 14.434], [3.315, 8.162, 10.704], [7.114, 5.01, 14.374], [5.474, 5.595, 18.518], [8.377, 4.17, 15.515], [0.885, 9.137, 17.252], [4.191, 0.056, 11.221], [3.796, 1.671, 12.545], [8.927, 6.033, 17.036]]}, "structure_after_r2SCAN": {"cell_angstrom": [10.5, 10.5, 30.0], "elements": "O Si Si Si O O O Si O O O Si Si O Si O Si Si Si O Si O O Si O O O Si Si O O O O O Si O O Si O O Si O O O O Si O O Si O O O O Si O Si O O O Si Si O O Si O O O O O O O O Hf O O Hf O O O O Hf O O Hf Hf O Hf O O O Hf O Hf O O O O O Hf O Hf O O O Hf O O Hf O O Hf Hf O O Hf O O O O Hf Hf O O O O Hf O Hf O O Hf O O O Hf O O O Hf O Hf O O Hf O O B U O O O O O O O O U O O O O O O O B O U U O O O U U", "tags": "11100011111001000110111001011001110001011000001100101011000001110010000121212211121221122211111221212111221211112122221122111122221211222222112111111111111111111111111111111", "positions_angstrom": [[3.566, 4.099, 12.874], [3.41, 4.742, 11.332], [6.596, 7.14, 9.217], [1.159, 3.825, 6.056], [6.919, 7.622, 6.072], [6.469, 1.469, 6.293], [10.427, 4.003, 9.914], [0.97, 3.629, 11.13], [5.238, 2.502, 11.629], [8.176, 2.5, 10.537], [5.188, 6.509, 14.476], [8.874, 3.632, 6.381], [10.361, 4.846, 8.556], [-0.012, 10.608, 14.606], [3.841, 4.795, 5.86], [1.033, 4.197, 7.642], [7.846, 0.888, 6.97], [8.247, 0.949, 10.066], [3.235, 9.767, 10.24], [4.77, 3.497, 5.46], [7.965, 5.941, 11.485], [9.838, 0.686, 10.22], [6.392, 8.547, 14.572], [8.081, 8.376, 6.955], [1.217, 0.791, 8.292], [8.222, 1.952, 13.117], [1.856, 8.238, 7.473], [9.547, 7.526, 13.223], [0.535, 10.443, 9.472], [8.982, 2.022, 6.675], [10.392, 9.069, 8.925], [0.584, 7.659, 13.571], [7.48, 5.964, 9.955], [2.148, 2.528, 11.15], [2.26, 1.358, 7.19], [3.602, 4.779, 7.459], [3.718, 9.927, 8.683], [2.778, 2.444, 16.918], [2.317, 4.683, 5.267], [4.397, 5.439, 16.906], [8.774, 2.943, 11.978], [7.567, 8.204, 8.515], [1.594, 2.268, 6.041], [10.159, 4.002, 5.43], [4.715, 6.122, 5.538], [6.066, 3.047, 6.344], [1.811, 5.038, 11.263], [7.446, 10.566, 11.183], [0.318, 7.854, 7.949], [0.245, 6.421, 8.722], [1.694, 10.14, 10.525], [8.157, 9.908, 6.414], [9.318, 6.776, 11.778], [4.162, 3.597, 8.401], [1.155, 2.146, 17.06], [7.047, 9.145, 15.996], [7.372, 3.883, 5.819], [3.384, 2.216, 8.002], [7.768, 0.681, 8.556], [3.17, 9.232, 7.307], [5.41, 7.195, 6.548], [3.978, 4.091, 9.931], [10.354, 3.182, 12.232], [4.597, 7.595, 11.386], [5.585, 6.609, 8.063], [2.811, 0.039, 6.413], [9.537, 7.453, 18.753], [9.612, 7.793, 6.828], [8.996, 4.578, 7.704], [4.389, 8.449, 6.616], [5.712, 3.369, 7.916], [4.336, 6.036, 11.517], [3.984, 0.453, 24.051], [1.178, 3.978, 19.018], [5.456, 0.454, 22.666], [3.024, 0.348, 20.422], [2.691, 9.21, 24.423], [7.976, 7.452, 22.472], [6.858, 0.568, 18.919], [6.785, 5.734, 20.756], [0.43, 1.985, 18.991], [7.98, 3.953, 22.473], [0.227, 6.008, 16.958], [3.984, 3.953, 24.054], [6.568, 5.706, 22.958], [5.847, 7.908, 10.413], [0.307, 5.782, 19.266], [5.451, 7.454, 22.664], [-0.115, 2.203, 24.474], [-0.116, 9.204, 24.476], [3.709, 5.02, 14.783], [6.875, 7.418, 18.846], [8.018, 4.108, 20.278], [6.825, 2.284, 20.812], [4.116, 2.258, 20.698], [2.731, 0.454, 22.465], [5.132, 9.202, 24.479], [1.618, 9.146, 20.805], [9.236, 3.953, 24.054], [4.348, 7.572, 18.67], [1.318, 5.708, 22.952], [4.024, 5.451, 19.99], [5.906, 9.238, 17.071], [4.878, 8.267, 12.841], [1.321, 2.205, 22.951], [0.2, 7.456, 22.661], [9.394, 5.722, 20.731], [6.571, 2.203, 22.959], [4.144, 9.105, 20.611], [9.643, 0.417, 18.76], [5.621, 9.283, 19.073], [8.217, 7.489, 20.403], [5.456, 3.954, 22.667], [9.277, 2.462, 20.156], [1.32, 9.206, 22.95], [0.205, 0.455, 22.66], [-0.118, 5.705, 24.477], [5.129, 5.705, 24.48], [8.908, 4.858, 18.46], [2.774, 3.832, 20.324], [9.234, 7.454, 24.054], [7.982, 0.447, 22.473], [5.655, 0.706, 13.568], [9.369, 9.214, 20.543], [4.388, 0.399, 18.905], [8.284, 0.528, 20.303], [2.729, 3.956, 22.47], [9.239, 0.451, 24.053], [7.942, 5.706, 24.427], [7.945, 2.206, 24.428], [5.466, 2.09, 19.235], [2.689, 5.71, 24.423], [1.664, 0.364, 18.988], [6.963, 6.016, 16.602], [6.569, 9.204, 22.957], [2.724, 7.463, 22.468], [0.203, 3.956, 22.661], [2.692, 2.206, 24.422], [3.981, 7.456, 24.052], [5.132, 2.203, 24.48], [2.987, 7.424, 20.341], [1.548, 2.139, 20.782], [7.942, 9.203, 24.43], [0.359, 9.196, 19.034], [8.78, 8.968, 13.129], [3.217, 0.925, 16.387], [5.438, 7.753, 13.969], [7.387, 10.494, 13.276], [6.86, 9.208, 20.765], [2.318, 8.729, 14.771], [1.667, 5.685, 20.862], [3.579, 2.923, 18.276], [6.862, 6.423, 12.574], [1.567, 7.403, 18.958], [5.644, 3.966, 14.594], [2.573, 1.024, 13.626], [1.521, 10.566, 15.547], [8.101, 4.437, 12.161], [6.368, 3.925, 18.776], [2.958, 3.465, 15.693], [2.338, 6.362, 14.495], [7.6, 10.536, 15.332], [8.348, 8.28, 16.428], [8.822, 6.572, 14.373], [1.762, 7.584, 14.299], [3.298, 8.214, 10.693], [7.117, 5.145, 14.292], [5.467, 5.862, 18.446], [8.393, 4.301, 15.382], [0.748, 9.409, 17.008], [4.17, 0.148, 11.174], [3.861, 1.774, 12.489], [8.898, 6.283, 16.834]]}, "run_times": ["melt and quench of 2 cells with the learned potential PET-MAD, 64 runs (173 atoms): 2,401 to 6,276 s each on 4 vCPUs (AMD EPYC, Intel Xeon).", "r²SCAN relaxation, 126 runs (173 atoms): 574 to 7,458 s each on 16 vCPUs (AMD EPYC, Intel Xeon).", "HSE06 single point, 4 runs (173 atoms): 693 to 2,666 s each on 16 vCPUs (AMD EPYC, Intel Xeon)."]}